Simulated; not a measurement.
{"formula": "Y2BiTeO8", "space_group": "Cmmm", "property": "electric field gradients and quadrupole couplings", "method": {"name": "r²SCAN", "program": "dft", "known_error": "In our tests on 74 crystals, 83 quadrupole couplings of various elements lay typically 10% from the measured ones, and within 25% four times in five, though small ones can be far off."}, "notes": ["The gradients are for atoms at rest. Vzz is the tensor's principal value of largest size. A coupling is the size of eQVzz/h, for the isotope's tabulated quadrupole moment Q (Stone, IAEA, INDC(NDS)-0833, 2021, and for Bi arXiv:2503.19488). A site's number counts its element's sites in the structure's order. The gradients are calculated with harder PAW data than usual, which can change the gradients at elements other than Bi by about a tenth.", "Spin–orbit coupling is left out, which can move the gradients at and beside Bi and Te. In our tests it moved some heavy elements' by next to nothing, and Bi's in Bi₂Se₃ by over half.", "The remaining notes are on the crystal's structure and ground state.", "By the formula's charges, its Bi or Te has a partly filled s shell, so in the real crystal those ions may split into two valences and open a gap. In our tests BaBiO₃, SrBiO₃ and BiO₂ were metals with one Bi site, but had gaps in lower forms with two."], "caution": "Some of these results are doubtful; see the notes after them.", "structure": {"cell": {"a": 6.91, "b": 7.159, "c": 6.846}, "sites": [["Y", "4k", 0, 0, 0.2587], ["Bi", "2b", 0.5, 0, 0], ["Te", "2c", 0.5, 0, 0.5], ["O", "4g", 0.1915, 0, 0], ["O", "4h", 0.2228, 0, 0.5], ["O", "8n", 0, 0.3183, 0.2866]], "relaxed_in": "r²SCAN", "starting_structure": "a calculated one from the Alexandria database"}, "values": {"sites": {"Y": {"Vzz_1e21_V_per_m2": -4.38, "asymmetry": 0.34}, "Bi": {"Vzz_1e21_V_per_m2": -46.9, "asymmetry": 0.75, "Vzz_axis": "along a (towards a neighbouring O)", "isotope": "209Bi", "quadrupole_coupling_size_MHz": 479, "highest_NQR_line_MHz": 76.1}, "Te": {"Vzz_1e21_V_per_m2": 5.42, "asymmetry": 0.89}, "O1": {"Vzz_1e21_V_per_m2": 10.8, "asymmetry": 0.23, "isotope": "17O", "quadrupole_coupling_size_MHz": 6.65, "highest_NQR_line_MHz": 1.98}, "O2": {"Vzz_1e21_V_per_m2": 12.0, "asymmetry": 0.1, "isotope": "17O", "quadrupole_coupling_size_MHz": 7.43, "highest_NQR_line_MHz": 2.23}, "O3": {"Vzz_1e21_V_per_m2": 11.9, "asymmetry": 0.65, "isotope": "17O", "quadrupole_coupling_size_MHz": 7.37, "highest_NQR_line_MHz": 2.07}}}, "ground_state": {"method": "r²SCAN", "program": "dft", "energy_above_hull_meV_per_atom": 114, "magnetic_order": "none"}, "notes_on_the_results": {"notes": ["By Löwdin's projections, Bi's p orbital along the axis of Vzz holds 0.54 electrons, and the two across it 0.51 each on average. These counts move charge from anions to cations, so they compare only between sites with like neighbours, and to about 0.03 electron. In our tests an imbalance of under 0.2 electron followed the gradient poorly.", "At Y, Te, O1, O2 and O3, a coarser mesh of k-points may change the gradient by up to a quarter, or by 0.04 × 10²¹ V/m² where it is small.", "Where the asymmetry is near 1, Vzz's sign and axis say little.", "The remaining notes are on the crystal's structure and ground state.", "The ground state's Fermi level lies about 0.6 eV below a gap of about 2.2 eV, with 1 hole between them for every 12 atoms."]}, "run_times": {"this_property": ["r²SCAN single point with electric field gradients (12 atoms, 1,134 k-points, 800 eV cutoff): 16 s on 16 vCPUs (AMD EPYC).", "r²SCAN single point with electric field gradients (12 atoms, 500 k-points, 800 eV cutoff): 60 s on 4 vCPUs (Intel Xeon).", "r²SCAN single point (12 atoms, 500 k-points): 41 s on 4 vCPUs (Intel Xeon).", "Together these used 11 vCPU-minutes."]}}